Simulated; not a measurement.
{"formula": "NiCoRhO4", "space_group": "P4_122", "property": "lattice thermal conductivity", "of": {"temperature_K": 600}, "method": {"name": "the phonons' Boltzmann equation with three-phonon, four-phonon and isotope scattering but none by electrons or spins, and wave-like tunnelling between branches, on forces from r²SCAN+U", "program": "The DFT code, phono3py 4.13 and FourPhonon 1.3, with our own scripts for the force constants", "known_error": "In our test on six metals, against the lattice's part in published calculations that have the electrons' scattering, three came within 15% and three were about 2 to 4 times too high, and four carbides and nitrides that we checked for their high values were 4 to 9 times too high."}, "notes": ["The crystal is taken as perfectly ordered, and any mixing of its elements on one kind of site, as in a solid solution, would usually lower the conductivity, and greatly if their masses differ widely.", "The conductivity is a mean over directions, for the perfect lattice as it is at 0 K, whether or not that survives to this temperature.", "The force constants were fitted to the forces in 50 randomly displaced supercells, without the long-range forces of Born charges, which need a gap.", "The forces are those of the ferrimagnetic state that was calculated, at 0 K. Heat that the spins carry is left out, and so is their scattering of phonons. That scattering would lower the lattice's part, above all where the spins are disordered.", "The strongest bonds set the cubic forces' share, which says little of a loosely held atom.", "The carriers' medians are weighted by the heat that each mode carries, and that of the free path needn't be the product of the other two. These medians follow whichever modes still carry the heat, so more scattering can raise them.", "Branches are counted from the lowest at each wavevector.", "The phonons' mesh has 245 wavevectors, and a listed mode's share of the heat is that of all its equivalent wavevectors together. The modes nearest Γ also stand for the longer waves that the mesh misses, so their shares, and those of the lowest frequencies, depend on the mesh.", "Tunnelling between branches is in the conductivity, and is left out of the shares of the heat and of the medians.", "An element's sites are numbered in the order in which the structure lists them.", "The heat capacity and the diffusivity too are the vibrations' alone.", "The supercells' electrons are smeared by 0.2 eV, which weakens any anomaly that comes from the Fermi surface.", "Wavevectors q are in the reciprocal axes of the conventional cell.", "The remaining notes are on the crystal's structure and ground state.", "r²SCAN+U can choose the wrong magnetic order, or give one to a crystal that really has none."], "caution": "Some of these results are doubtful; see the notes after them.", "structure": {"cell": {"a": 5.929, "c": 8.461}, "sites": [["Ni", "4a", 0, 0.2441, 0], ["Co", "4c", 0.2502, 0.2502, 0.375], ["Rh", "4b", 0.5, 0.2436, 0], ["O", "8d", 0.015, 0.2554, 0.7603], ["O", "8d", 0.2549, 0.4802, 0.9887]], "relaxed_in": "r²SCAN+U (U = 2.4 eV on Ni and 2.3 eV on Co)", "starting_structure": "a calculated one from the Open Quantum Materials Database"}, "values": {"conductivity_W_per_m_K": 8.1, "conductivity_by_axis_W_per_m_K": {"a": 8.3, "b": 8.3, "c": 7.9}, "isotopically_pure_conductivity_W_per_m_K": 8.1, "conductivity_in_100_nm_grains_W_per_m_K": 5.3, "frequency_below_which_heat_is_carried_in_100_nm_grains_cm-1": {"50%": 83, "90%": 192}, "percent_of_heat_by_the_lowest_three_branches_in_100_nm_grains": 66, "lattice_thermal_diffusivity_mm2_per_s": 2.2, "isochoric_heat_capacity_MJ_per_m3_K": 3.64, "heat_carriers": {"median_free_path_nm": 47, "median_speed_km_per_s": 3.2, "median_lifetime_ps": 12, "percent_of_heat_capacity_that_carries_half_the_heat": 0.61}, "frequency_below_which_heat_is_carried_cm-1": {"50%": 68, "90%": 142}, "percent_of_heat_by_frequency_cm-1": {"0 to 50": 26, "50 to 75": 32, "75 to 100": 18, "100 to 125": 10, "125 to 150": 4, "150 to 175": 2, "175 to 200": 2, "200 to 225": 2, "over 225": 3}, "percent_of_heat_by_branch": {"1": 22, "2": 28, "3": 27, "4": 6, "5": 5, "6": 1, "7 to 84": 12}, "modes_that_carry_the_most_heat": [{"branch": 3, "at": "q = (1/7, 0, 0)", "equivalent_wavevectors": 4, "frequency_cm-1": 52, "speed_km_per_s": 6.3, "lifetime_ps": 39, "percent_of_heat": 8.6}, {"branch": 3, "at": "q = (1/7, 0, 1/5)", "equivalent_wavevectors": 8, "frequency_cm-1": 73, "speed_km_per_s": 6.3, "lifetime_ps": 13, "percent_of_heat": 4.7}, {"branch": 2, "at": "q = (1/7, 0, 0)", "equivalent_wavevectors": 4, "frequency_cm-1": 27, "speed_km_per_s": 3.3, "lifetime_ps": 56, "percent_of_heat": 3.5}, {"branch": 2, "at": "q = (1/7, 1/7, 1/5)", "equivalent_wavevectors": 8, "frequency_cm-1": 46, "speed_km_per_s": 3.3, "lifetime_ps": 32, "percent_of_heat": 2.9}, {"branch": 1, "at": "q = (1/7, 0, 1/5)", "equivalent_wavevectors": 8, "frequency_cm-1": 32, "speed_km_per_s": 3.0, "lifetime_ps": 33, "percent_of_heat": 2.8}, {"branch": 2, "at": "q = (1/7, 0, 1/5)", "equivalent_wavevectors": 8, "frequency_cm-1": 33, "speed_km_per_s": 3.0, "lifetime_ps": 32, "percent_of_heat": 2.6}, {"branch": 3, "at": "q = (1/7, 1/7, 1/5)", "equivalent_wavevectors": 8, "frequency_cm-1": 87, "speed_km_per_s": 5.9, "lifetime_ps": 8.7, "percent_of_heat": 2.6}, {"branch": 3, "at": "q = (0, 0, 1/5)", "equivalent_wavevectors": 2, "frequency_cm-1": 49, "speed_km_per_s": 6.1, "lifetime_ps": 25, "percent_of_heat": 2.5}], "heat_capacity_weighted_anharmonic_linewidth_percent_of_frequency": 2.1, "cubic_forces_at_classical_thermal_displacements_percent_of_harmonic": 24, "four_phonon_percent_of_heat_carrying_phonons_scattering": 6, "tunnelling_percent_of_conductivity": 7}, "ground_state": {"method": "r²SCAN+U", "program": "dft", "energy_above_hull_meV_per_atom": 25, "magnetic_order": "ferrimagnetic", "kind_of_order_is_decided_in_this_method": false}, "notes_on_the_results": {"notes": ["Its phonons live so long that scattering by electrons, which is left out, may well dominate. So the conductivity may be several times too high, and fall too fast with temperature.", "In r²SCAN+U the crystal has no gap, or one of under 0.1 eV. Heat that electrons carry, which is most of a good metal's, is left out, and so is their scattering of phonons. In our test, InAs, InSb and black phosphorus, whose calculated gaps are under 0.1 eV, came within 13% of their measured conductivities. Cu, TiC and θ-TaN came within 15% of the lattice's part in published calculations that have that scattering, but W was 4 times as high. Al was about 2 to 3.5 times as high as published even without it. TiN, HfN, TaC and NbC, which were checked for their high values, were 4 to 9 times as high as published lattice parts.", "The conductivity would be 7% higher without four-phonon scattering, and unchanged in the relaxation-time approximation.", "Our own correction for the longest sound waves, which phono3py's mesh samples poorly, gives 15% of the conductivity.", "The grains' walls are taken to scatter every phonon. The conductivity in grains includes 0.60 W/(m K) of tunnelling, which was calculated again with the walls' scattering added to the modes' widths.", "Tunnelling isn't calculated again for the mean values without four-phonon scattering and with one isotope of each element, but is held at 0.60 W/(m K).", "By the fitted force constants, the lowest optical mode at Γ is 115 cm⁻¹, moving the atoms mostly perpendicular to c, with 39% of its kinetic energy on Co, 27% on Rh, 17% on Ni and 16% on O; and the lowest mode of the waves that double the cell, at Z, is 64 cm⁻¹, moving the atoms mostly perpendicular to c, with 36% of its kinetic energy on Rh, 22% on O (12% on O2 and 11% on O1), 22% on Co and 20% on Ni. A mode can be low because its atoms are heavy, so these shares needn't show which atom is held most loosely.", "A separate calculation of its harmonic spectrum, by frozen waves, found no imaginary mode at its own wavevectors.", "The remaining notes are on the crystal's structure and ground state.", "The magnetic order is undecided, since the lowest states are too close to rank with confidence.", "The ground state's Fermi level lies about 0.4 eV below a gap of about 1.6 eV, with 4 holes between them for every 28 atoms.", "The crystal comes out as a metal with its U, which suits insulators: a U favours moments, and an order of charges or orbitals that would open a gap can be missed.", "The ground state leaves out spin–orbit coupling, which is strong on Rh, and can change or remove the moments, and with them the order and any gap."]}, "run_times": {"this_property": ["Drawing of randomly displaced supercells: 2 s on 4 vCPUs (Intel Xeon).", "r²SCAN+U single point, 54 runs (spin-polarised): from 74 s (84 atoms, 18 k-points) to 13 min (140 atoms, 18 k-points) on 16 vCPUs, summing to 4.2 h.", "phono3py and FourPhonon, phonon Boltzmann transport with three-phonon scattering and randomly sampled four-phonon processes, after a fit of force constants to given forces (28 atoms, 245 three-phonon q-points): 5.4 min on 16 vCPUs (AMD EPYC).", "Together these used 69 vCPU-hours."]}}